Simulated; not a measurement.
{"formula": "Sr2ZnF6", "space_group": "Cmce", "property": "band gap under pressure", "method": {"name": "r²SCAN, from cells of slightly less and more volume with the shape and atoms relaxed, at 0 K", "program": "dft", "known_error": "In our tests of r²SCAN on nine mostly stiff crystals without moments, the gap's dE/d ln V was on average 1.0 eV from the measured one and its dE/dP 7 meV per GPa, though a soft crystal's error per GPa can be many times that."}, "notes": ["The remaining notes are on the crystal's structure and ground state.", "The gap of a halide in r²SCAN is typically 25 to 35% too narrow, by our tests."], "caution": "Some of these results are doubtful; see the notes after them.", "structure": {"cell": {"a": 5.466, "b": 15.97, "c": 5.764}, "sites": [["Sr", "8f", 0, 0.1586, 0.4989], ["Zn", "4a", 0, 0, 0], ["F", "8e", 0.25, 0.0414, 0.25], ["F", "8e", 0.25, 0.2428, 0.25], ["F", "8f", 0, 0.1147, 0.8986]], "relaxed_in": "r²SCAN", "starting_structure": "a calculated one from the Alexandria database"}, "values": {"gap_slope_with_pressure_meV_per_GPa": 28.5, "gap_slope_with_log_volume_eV": -1.91, "least_direct_gap_slope_with_log_volume_eV": -1.85, "hydrostatic_bulk_modulus_GPa": 67.0}, "ground_state": {"method": "r²SCAN", "program": "dft", "energy_above_hull_meV_per_atom": 31, "band_gap_eV": 5.55, "magnetic_order": "none"}, "notes_on_the_results": {"notes": ["With 2% less and more volume (steps of 0.02 in ln V), and the shape and atoms relaxed, the pressure changes by +1.40 and −1.28 GPa, which is a bulk modulus of 67.0 GPa. Each 1% of volume changes a by 0.39%, b by 0.42% and c by 0.19%.", "The r²SCAN gap changes by +39 meV when squeezed and by −37 meV when stretched, so dE/d ln V is −1.91 eV and dE/dP is 28.5 meV per GPa.", "The least direct gap changes by +38 meV when squeezed and by −36 meV when stretched, so its dE/d ln V is −1.85 eV and its dE/dP is 27.6 meV per GPa.", "A small strain leads to a lower energy, so the structure may be unstable, and these results are for it with its symmetry kept."]}, "run_times": {"this_property": ["r²SCAN relaxation in a fixed cell, 8 runs (18 atoms, 200 k-points): from 9 s (2 steps) to 18 s (4 steps) on 16 vCPUs (AMD EPYC), summing to 1.8 min.", "r²SCAN single point with band energies, 3 runs (18 atoms, 36 k-points, bands at 36 k-points): 14 to 16 s each on 4 vCPUs (AMD EPYC), summing to 44 s.", "Together these used 32 vCPU-minutes."]}}